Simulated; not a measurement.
{"formula": "ZrZn2Ge2", "space_group": "Cmcm", "property": "optical response and colour of a metal", "method": {"name": "r²SCAN", "program": "dft", "known_error": "In our tests on 21 metals, its reflectance near 633 nm missed the measured one by 4 percentage points in the median, but by 19 to 28 in copper, TiN and AuAl₂, and in an earlier test by 38 in VN."}, "notes": ["The spectrum is that of independent particles, without local fields or spin–orbit coupling. The free electrons' damping isn't calculated, but taken as 0.1 eV. The transitions between bands are smeared by 0.1 eV, and their lifetimes, which would smooth peaks and dips, are left out.", "A reflectance is a flat surface's at normal incidence, and the colour is that of its mirror reflection in daylight. They and ε are means over polarisations. The film is free-standing and has that mean ε, and the sunlight is AM1.5G. The sphere is far smaller than the wavelength, and a value for a range is a mean over photon energy.", "The lowest plasmon is taken as the first energy at which ε₁ rises through zero with an ε₂ under 2, or under 5 if that zero is sharp. The strongest peak of energy loss can lie far higher. Over 8 eV ε₁ often grazes zero, so the plasmon can be many eV wide, and another zero could have counted. Its energy hasn't been tested against measurement."], "values": {"unscreened_plasma_energy_of_free_electrons_eV": 3.71, "least_unscreened_plasma_energy_over_polarisations_eV": 2.76, "polarisation_of_plasmon_and_onset": "along c", "lowest_plasmon_eV": 16.86, "interband_onset_eV": null, "reflectance_percent": {"450 nm": 59, "550 nm": 60, "633 nm": 59, "650 nm": 59}, "permittivity_at_633_nm": {"ε1": 4.8, "ε2": 33}, "interband_ε2": {"0.5 eV": 46, "0.75 eV": 38, "1 eV": 47, "1.25 eV": 44, "1.5 eV": 37, "2 eV": 33, "3 eV": 21, "5 eV": 10}, "colour_CIELAB": {"L*": 82, "a*": -1, "b*": 1, "C*": 2}, "sunlight_absorbed_by_an_opaque_piece_percent": 39, "daylight_through_a_10_nm_film_percent": 13, "width_of_hyperbolic_range_eV": 0.0, "absorption_of_a_small_sphere_in_water_um2_per_um3": {"400 to 700 nm": 9.7, "700 to 1350 nm": 3.4}, "mean_interband_ε2_from_800_to_2500_nm": 42}, "structure": {"cell": {"a": 3.806, "b": 22.854, "c": 3.809}, "sites": [["Zr", "4c", 0, 0.1548, 0.25], ["Zn", "4c", 0, 0.5426, 0.25], ["Zn", "4c", 0, 0.9585, 0.25], ["Ge", "4c", 0, 0.3782, 0.25], ["Ge", "4c", 0, 0.7499, 0.25]], "relaxed_in": "r²SCAN", "starting_structure": "a calculated one from the Alexandria database"}, "ground_state": {"method": "r²SCAN", "program": "dft", "energy_above_hull_meV_per_atom": 28, "magnetic_order": "none"}, "notes_on_the_results": {"notes": ["The free electrons' plasma energy is 3.71 eV (4.1 along a, 2.8 along b and 4.1 along c). The plasmon is given for light polarised along c, where the crystal conducts best. That polarisation's ε₁ first rises through zero at 0.72 eV, but with an ε₂ of 46 that is too damped to count as a plasmon. The lowest zero that is sharp, or has little loss, is the plasmon at 16.86 eV.", "Up to 8 eV, the mean ε₂ of the transitions between bands has a local peak of 46 at 1.1 eV. For light polarised along c, the ε₂ of the transitions between bands is already over 1 at 0.3 eV, the lowest energy that is looked at, so no onset is given. A clear window, in which it stays under 1 just above the plasmon, is looked for only where the plasmon lies under 5 eV.", "At 633 nm, depending on the polarisation, it reflects 56% along a, 64% along b and 57% along c, a contrast of 9 points by the unrounded values.", "The absorption of a small sphere of it in water has no strong, clear peak between 0.5 and 5 eV, but rises to 41 μm² per μm³ by 5 eV. The sphere's plasmon needs ε₁ near −3.5 and a small ε₂.", "From 1.18 eV to 1.72 eV, ε₁ is negative for one polarisation and positive for another, and that is the widest of several such stretches. But to count as hyperbolic it has to be larger in size than ε₂ in both, and no such range is 0.05 eV wide. Within that stretch it comes nearest at 1.56 eV, where ε is −1.8 + 33i along a, 14 + 43i along b and 1.2 + 33i along c."]}, "run_times": {"this_property": ["r²SCAN single point with independent-particle optics (10 atoms, 480 k-points, 60 empty bands, k·p interpolation between the k-points): 35 min on 4 vCPUs (AMD EPYC)."]}}